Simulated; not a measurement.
{"series": "Ions by the loss of Me from GeMeₙ(SiH3), in the gas", "what_changes": "the number of Me ligands, n", "about": "These values are gathered from the members' own records, and the series may have further members that aren't given here. A pair of members is compared in the methods that have both. The methods disagree on it if two put it in opposite orders, each by more than any stated margin, and it's otherwise too close to tell if one is within that margin. Signs are counted likewise. A percentage is null where the mean size is within the margin. Agreement between methods doesn't show that they're right.", "quantities": [{"quantity": "the threshold at 0 K of dissociative attachment, with the electron on what is lost, in eV", "methods_and_checks": ["A threshold is the least energy that an electron has to bring for the parts at rest, with no barrier or resonance calculated, and a negative one means that the step gives out energy. Single points in PySCF, in a triple-zeta basis with diffuse functions (quadruple zeta for CCSD(T)), on ωB97X-D3(BJ) structures, with a shared spin–orbit shift and, unless the value is vertical, zero-point energy. A member may never have been made. Each ion has the lowest form that any start reached. Other isomers weren't searched for, and may lie lower. Thresholds of attachment aren't checked against measurements."], "members": [{"member": "e⁻ + GeMe(SiH3) → Ge(SiH3) + CH3⁻", "ωB97M-V": 2.6, "PBE0-D3(BJ)": 2.68, "r²SCAN-D4": 2.59, "B2GP-PLYP-D3(BJ)": 2.66, "CCSD(T)": 2.6}, {"member": "e⁻ + GeMe2(SiH3) → GeMe(SiH3) + CH3⁻", "ωB97M-V": 2.15, "PBE0-D3(BJ)": 2.38, "r²SCAN-D4": 2.39, "B2GP-PLYP-D3(BJ)": 2.3, "CCSD(T)": 2.2}, {"member": "e⁻ + GeMe3(SiH3) → GeMe2(SiH3) + CH3⁻", "ωB97M-V": 3.24, "PBE0-D3(BJ)": 3.27, "r²SCAN-D4": 3.15, "B2GP-PLYP-D3(BJ)": 3.3, "CCSD(T)": 3.27}], "agreement": {"margin": 0.05, "all methods": {"on_each_member's_sign": {"agree": 3, "disagree": 0}, "on_each_pair's_order": {"agree": 3, "disagree": 0}}, "PBE0-D3(BJ) against ωB97M-V": {"on_each_member's_sign": {"agree": 3, "disagree": 0}, "on_each_pair's_order": {"agree": 3, "disagree": 0}, "mean_difference": 0.113, "mean_absolute_difference_as_percent_of_the_mean_size": 4.3, "mean_absolute_difference_in_changes_between_members_as_percent_of_their_mean_size": 18.3}, "r²SCAN-D4 against ωB97M-V": {"on_each_member's_sign": {"agree": 3, "disagree": 0}, "on_each_pair's_order": {"agree": 3, "disagree": 0}, "mean_difference": 0.0467, "mean_absolute_difference_as_percent_of_the_mean_size": 4.3, "mean_absolute_difference_in_changes_between_members_as_percent_of_their_mean_size": 30.3}, "B2GP-PLYP-D3(BJ) against ωB97M-V": {"on_each_member's_sign": {"agree": 3, "disagree": 0}, "on_each_pair's_order": {"agree": 3, "disagree": 0}, "mean_difference": 0.09, "mean_absolute_difference_as_percent_of_the_mean_size": 3.4, "mean_absolute_difference_in_changes_between_members_as_percent_of_their_mean_size": 8.3}, "CCSD(T) against ωB97M-V": {"on_each_member's_sign": {"agree": 3, "disagree": 0}, "on_each_pair's_order": {"agree": 3, "disagree": 0}, "mean_difference": 0.0267, "mean_absolute_difference_as_percent_of_the_mean_size": 1.0, "mean_absolute_difference_in_changes_between_members_as_percent_of_their_mean_size": 4.6}}}, {"quantity": "the threshold at 0 K of dissociative ionisation, in eV", "methods_and_checks": ["A threshold is the least energy that an electron has to bring for the parts at rest, with no barrier or resonance calculated, and a negative one means that the step gives out energy. Single points in PySCF, in a triple-zeta basis with diffuse functions (quadruple zeta for CCSD(T)), on ωB97X-D3(BJ) structures, with a shared spin–orbit shift and, unless the value is vertical, zero-point energy. A member may never have been made. Each ion has the lowest form that any start reached. Other isomers weren't searched for, and may lie lower. The check that follows covers only the members that are marked as within it. On 16 measured thresholds of dissociative ionisation (of halomethanes, three hydrides and three carbonyls), ωB97M-V is off by a mean of 0.25 eV (2.1%), which passes the limit of 3% that was set beforehand, as do its trends."], "members": [{"member": "e⁻ + GeMe(SiH3) → Ge(SiH3)⁺ + CH3 + 2 e⁻", "ωB97M-V": 10.09, "PBE0-D3(BJ)": 10.16, "r²SCAN-D4": 10.16, "B2GP-PLYP-D3(BJ)": 10.09, "CCSD(T)": 10.17}, {"member": "e⁻ + GeMe2(SiH3) → GeMe(SiH3)⁺ + CH3 + 2 e⁻", "ωB97M-V": 9.87, "PBE0-D3(BJ)": 9.92, "r²SCAN-D4": 9.86, "B2GP-PLYP-D3(BJ)": 9.87, "CCSD(T)": 10.03}, {"member": "e⁻ + GeMe3(SiH3) → GeMe2(SiH3)⁺ + CH3 + 2 e⁻", "ωB97M-V": 9.74, "PBE0-D3(BJ)": 9.71, "r²SCAN-D4": 9.62, "B2GP-PLYP-D3(BJ)": 9.71, "CCSD(T)": 9.87}], "agreement": {"margin": 0.05, "all methods": {"on_each_member's_sign": {"agree": 3, "disagree": 0}, "on_each_pair's_order": {"agree": 3, "disagree": 0}}, "PBE0-D3(BJ) against ωB97M-V": {"on_each_member's_sign": {"agree": 3, "disagree": 0}, "on_each_pair's_order": {"agree": 3, "disagree": 0}, "mean_difference": 0.03, "mean_absolute_difference_as_percent_of_the_mean_size": 0.5, "mean_absolute_difference_in_changes_between_members_as_percent_of_their_mean_size": 28.6}, "r²SCAN-D4 against ωB97M-V": {"on_each_member's_sign": {"agree": 3, "disagree": 0}, "on_each_pair's_order": {"agree": 3, "disagree": 0}, "mean_difference": -0.02, "mean_absolute_difference_as_percent_of_the_mean_size": 0.7, "mean_absolute_difference_in_changes_between_members_as_percent_of_their_mean_size": 54.3}, "B2GP-PLYP-D3(BJ) against ωB97M-V": {"on_each_member's_sign": {"agree": 3, "disagree": 0}, "on_each_pair's_order": {"agree": 3, "disagree": 0}, "mean_difference": -0.01, "mean_absolute_difference_as_percent_of_the_mean_size": 0.1, "mean_absolute_difference_in_changes_between_members_as_percent_of_their_mean_size": 8.6}, "CCSD(T) against ωB97M-V": {"on_each_member's_sign": {"agree": 3, "disagree": 0}, "on_each_pair's_order": {"agree": 3, "disagree": 0}, "mean_difference": 0.123, "mean_absolute_difference_as_percent_of_the_mean_size": 1.2, "mean_absolute_difference_in_changes_between_members_as_percent_of_their_mean_size": 22.9}}}, {"quantity": "the threshold at 0 K of dissociative attachment, with the electron on what remains, in eV", "methods_and_checks": ["A threshold is the least energy that an electron has to bring for the parts at rest, with no barrier or resonance calculated, and a negative one means that the step gives out energy. Single points in PySCF, in a triple-zeta basis with diffuse functions (quadruple zeta for CCSD(T)), on ωB97X-D3(BJ) structures, with a shared spin–orbit shift and, unless the value is vertical, zero-point energy. A member may never have been made. Each ion has the lowest form that any start reached. Other isomers weren't searched for, and may lie lower. Thresholds of attachment aren't checked against measurements."], "members": [{"member": "e⁻ + GeMe(SiH3) → Ge(SiH3)⁻ + CH3", "ωB97M-V": 1.09, "PBE0-D3(BJ)": 0.91, "r²SCAN-D4": 0.63, "B2GP-PLYP-D3(BJ)": 1.04, "CCSD(T)": 0.99}, {"member": "e⁻ + GeMe2(SiH3) → GeMe(SiH3)⁻ + CH3", "ωB97M-V": 0.95, "PBE0-D3(BJ)": 0.95, "r²SCAN-D4": 0.77, "B2GP-PLYP-D3(BJ)": 0.99, "CCSD(T)": 0.94}, {"member": "e⁻ + GeMe3(SiH3) → GeMe2(SiH3)⁻ + CH3", "ωB97M-V": 1.64, "PBE0-D3(BJ)": 1.66, "r²SCAN-D4": 1.46, "B2GP-PLYP-D3(BJ)": 1.69, "CCSD(T)": 1.67}], "agreement": {"margin": 0.05, "all methods": {"on_each_member's_sign": {"agree": 3, "disagree": 0}, "on_each_pair's_order": {"agree": 2, "disagree": 1}}, "PBE0-D3(BJ) against ωB97M-V": {"on_each_member's_sign": {"agree": 3, "disagree": 0}, "on_each_pair's_order": {"agree": 2, "disagree": 0, "too_close_to_tell": 1}, "mean_difference": -0.0533, "mean_absolute_difference_as_percent_of_the_mean_size": 5.4, "mean_absolute_difference_in_changes_between_members_as_percent_of_their_mean_size": 29.0}, "r²SCAN-D4 against ωB97M-V": {"on_each_member's_sign": {"agree": 3, "disagree": 0}, "on_each_pair's_order": {"agree": 2, "disagree": 1}, "mean_difference": -0.273, "mean_absolute_difference_as_percent_of_the_mean_size": 22.3, "mean_absolute_difference_in_changes_between_members_as_percent_of_their_mean_size": 40.6}, "B2GP-PLYP-D3(BJ) against ωB97M-V": {"on_each_member's_sign": {"agree": 3, "disagree": 0}, "on_each_pair's_order": {"agree": 2, "disagree": 0, "too_close_to_tell": 1}, "mean_difference": 0.0133, "mean_absolute_difference_as_percent_of_the_mean_size": 3.8, "mean_absolute_difference_in_changes_between_members_as_percent_of_their_mean_size": 14.5}, "CCSD(T) against ωB97M-V": {"on_each_member's_sign": {"agree": 3, "disagree": 0}, "on_each_pair's_order": {"agree": 2, "disagree": 0, "too_close_to_tell": 1}, "mean_difference": -0.0267, "mean_absolute_difference_as_percent_of_the_mean_size": 3.8, "mean_absolute_difference_in_changes_between_members_as_percent_of_their_mean_size": 18.8}}}]}